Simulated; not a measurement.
{"formula": "PuNi2", "space_group": "Fd-3m", "property": "a calculation that gave no result", "of": {"calculation": "a slab", "settings": {"faces": 3, "most_electrons": 2100, "hybrid_electrons": 1200, "states": true, "thickness": 12, "hybrid": false}, "face": "(3 1 1)", "cut": "1 of 2"}, "method": {"name": "a slab, for the crystal as relaxed in r²SCAN", "program": "dft"}, "notes": ["The remaining notes are on the crystal's structure and ground state.", "A partly filled 5f shell has several states in r²SCAN, and a calculation can end in one that is up to 0.1 eV per atom above the lowest, with another gap and another ranking of the magnetic orders. In our tests, r²SCAN's volumes for metals with moments on plutonium ran from 6% too small to 10% too large.", "The ground state's moments on plutonium are the spins alone, without the orbital moments that spin–orbit coupling brings. The real moments on plutonium, and their order, may be quite different, and in many such metals they vanish.", "DFT can miss strong correlation in the 5f bands of plutonium, so the real states at the Fermi level may be quite different.", "r²SCAN can give a metal moments that are too large, or that the real one lacks, and can choose the wrong order."], "caution": "The crystal's structure or ground state is in some doubt; see the notes after the results.", "structure": {"origin_choice": 2, "cell": {"a": 7.092}, "sites": [["Pu", "8a", 0.125, 0.125, 0.125], ["Ni", "16d", 0.5, 0.5, 0.5]], "relaxed_in": "r²SCAN", "starting_structure": "a measured one from the Crystallography Open Database"}, "ground_state": {"method": "r²SCAN", "program": "dft", "energy_above_hull_meV_per_atom": 0, "magnetic_order": "antiferromagnetic"}, "notes_on_the_results": {"notes": ["The slab of (3 1 1) gave no values. A run needed more time or memory than it was given.", "The remaining notes are on the crystal's structure and ground state.", "Learned potentials relaxed some other structures of this formula and put them higher, and DFT didn't calculate them, so one may still be lower.", "Relaxing the crystal in its magnetic order failed or led to another order, so its structure is not its own minimum.", "Spin–orbit coupling takes the ground state's density of states at the Fermi level from 0.51 to 0.80 per eV per atom. So large a change may come from a sharp peak, and is then unreliable."]}, "run_times": {"this_calculation": ["The learned potential PET-OMat, first guess at the structure, which DFT may not use (12 atoms): 15 s on 4 vCPUs (Intel Xeon).", "The learned potential PET-OMat, screening and relaxations of candidate slabs, 3 runs (at most 96 atoms): from 51 s (1 face) to 2.4 min (7 faces) on 16 vCPUs (AMD EPYC), summing to 4.5 min.", "r²SCAN relaxation in a fixed cell, with its SCF unconverged, 9 runs (spin-polarised, cell with vacuum): from 34 min (36 atoms, 40 k-points) to 3.5 h (60 atoms, 20 k-points) on 16 vCPUs (AMD EPYC), summing to 15 h.", "r²SCAN relaxation in a fixed cell, out of memory, 4 runs (spin-polarised, cell with vacuum): from 5 s (48 atoms, 36 k-points) to 15 s (60 atoms, 20 k-points) on 32 vCPUs (AMD EPYC), summing to 33 s.", "r²SCAN relaxation in a fixed cell, unfinished (36 atoms, 40 k-points, spin-polarised, cell with vacuum): 5.0 h on 32 vCPUs (AMD EPYC).", "r²SCAN relaxation in a fixed cell, 2 runs (spin-polarised, cell with vacuum): 26 min (24 atoms, 64 k-points, 5 steps) and 3.4 h (48 atoms, 32 k-points, 7 steps) on 16 vCPUs (AMD EPYC).", "r²SCAN single point, 2 runs (24 atoms, spin-polarised): 11 min (660 k-points) and 13 min (121 k-points, cell with vacuum) on 16 vCPUs (AMD EPYC).", "r²SCAN single point, 2 runs (spin-polarised): 4.3 min (12 atoms, 1,210 k-points) and 50 min (48 atoms, 66 k-points, cell with vacuum) on 32 vCPUs (AMD EPYC).", "r²SCAN single point, with its SCF unconverged, 2 runs (spin-polarised): 3.9 min (12 atoms, 1,210 k-points) and 20 min (24 atoms, 660 k-points) on 16 vCPUs (AMD EPYC).", "r²SCAN single point, out of memory (24 atoms, 660 k-points, spin-polarised): 5 s on 32 vCPUs (AMD EPYC).", "Together these used 498 vCPU-hours."]}}